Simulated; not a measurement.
{"formula": "Bi4Si3O12", "space_group": "I-43d", "property": "the elastic constants, and the bulk, shear and Young's moduli", "method": {"name": "small strains, starting from the crystal as relaxed in SCAN", "program": "VASP 6.6.1", "run_in": "SCAN", "as_run": ["VASP strained the relaxed crystal, in SCAN."], "in_general": "The cell is strained slightly along each independent direction, its atoms are relaxed, and the elastic constants are read from the stresses, in the ground state's own method and magnetic order. The moduli are Hill's means for a dense polycrystal at 0 K. They say how a perfect crystal gives at first, and nothing of when it yields or breaks. Our DFT code, VASP or ABINIT gives the forces and stresses, and our own scripts fit the constants to them. Outside our DFT code they also relax the atoms, and they correct VASP's stress for its cutoff."}, "notes": ["VASP strained the relaxed crystal, in SCAN."], "values": {"bulk_modulus_in_GPa": 67, "shear_modulus_in_GPa": 57, "Young's_modulus_in_GPa": 134}, "structure": {"cell": {"a": 10.281}, "sites": [["Bi", "16c", 0.0834, 0.0834, 0.0834], ["Si", "12a", 0.375, 0, 0.25], ["O", "48e", 0.0388, 0.1178, 0.6884]], "relaxed_in": "SCAN", "starting_structure": "a measured one from the Crystallography Open Database"}, "notes_on_the_results": {"notes": ["Elastic constants in GPa (atoms relaxed under strains of about 1%): C₁₁ = 148, C₁₂ = 26.2, C₄₄ = 54.7.", "A polycrystal, by Hill's mean: bulk modulus 67.0 GPa, shear modulus 57.2 GPa, Young's modulus 134 GPa, Poisson's ratio 0.17."]}, "run_times": {"this_calculation": ["The learned potential PET-OMat, finite-difference Hessian to precondition DFT's relaxation, 3 runs (38 atoms): 12 to 13 s each on 4 vCPUs, summing to 37 s.", "VASP, SCAN relaxation in a fixed cell for the elastic constants, 3 runs (38 atoms, 32 k-points): from 12 min (3 steps) to 57 min (10 steps) on 16 vCPUs (AMD EPYC), summing to 96 min.", "Together these used 26 vCPU-hours."]}}